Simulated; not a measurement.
{"formula": "Ag3PO4", "space_group": "P-43n", "property": "an insulator's optical gap, which is its quasiparticle gap less the exciton's binding", "method": {"name": "G₀W₀ with the Bethe–Salpeter equation, starting from the crystal as relaxed in r²SCAN", "program": "dft", "as_run": ["Optical gap by G₀W₀ and the Bethe–Salpeter equation, in the DFT code, from r²SCAN's states on its structure from r²SCAN. Spin–orbit coupling, phonons and the ions' screening are left out."], "by_quantity": ["optical gap: G₀W₀ and the Bethe–Salpeter equation, for the lowest exciton, which may be dark or indirect; estimated for the indirect exciton, with the direct one at 2.27 eV"], "in_general": "The lowest singlet exciton's binding energy is taken off G₀W₀'s gap from r²SCAN. Spin–orbit coupling, phonons and the ions' screening are left out. The result missed 45 measured optical gaps above 3 eV by 0.4 eV on average, against HSE06's 0.8. It averaged 0.3 eV too low above 5 eV. Those tests extrapolated the basis, where this calculation takes the DFT code's correction for it, and their errors needn't hold where compact d or f levels form a band edge. The DFT code calculates the quasiparticle levels and solves the equation. Our own scripts extrapolate both in k-points, apply the DFT code's correction for the incomplete basis, subtract the binding from the gap, and use the Wannier–Mott formula for an exciton that is too wide.", "caveats": ["No parameter was fitted to measurement, but r²SCAN is G₀W₀'s usual start here because it came nearest to measured gaps in tests, which may have included this crystal."]}, "notes": ["Optical gap by G₀W₀ and the Bethe–Salpeter equation, in the DFT code, from r²SCAN's states on its structure from r²SCAN. Spin–orbit coupling, phonons and the ions' screening are left out."], "caution": "Some of these results are doubtful; see the notes after them.", "structure": {"cell": {"a": 6.019}, "sites": [["Ag", "6c", 0.25, 0.5, 0], ["P", "2a", 0, 0, 0], ["O", "8e", 0.1488, 0.1488, 0.1488]], "relaxed_in": "r²SCAN", "starting_structure": "a measured one from the Crystallography Open Database"}, "values": {"optical_gap_by_G₀W₀_and_the_Bethe–Salpeter_equation_in_eV": "2.12 (estimated for the indirect exciton, with the direct one at 2.27 eV)", "energy_of_the_lowest_direct_exciton_by_G₀W₀_and_the_Bethe–Salpeter_equation_in_eV": 2.27, "excess_of_the_least_direct_gap_over_the_band_gap_by_G₀W₀_before_the_exciton_in_eV": 0.15, "binding_energy_of_the_exciton_that_the_optical_gap_counts_in_eV": 0.29, "band_gap_by_G₀W₀_before_the_exciton_in_eV": 2.41, "is_found_to_have_a_dark_or_weak_lowest_exciton_with_no_bright_line_within_0.4_eV_(counted_as_no_if_its_brightness_isn't_calculated)": false}, "notes_on_the_results": {"notes": ["Band gap by G₀W₀: 2.41 eV, indirect, from M to Γ. The least direct gap is 2.56 eV, at Γ.", "On r²SCAN's bands, all moved by one shift, the equation binds the lowest singlet exciton by 0.30 eV below the least direct gap, with an electronic permittivity of 3.86 in the random-phase approximation, after numerical corrections to the 0.35 and 0.31 eV that meshes of 128 and 250 k-points give. On G₀W₀'s own levels, by a run on a coarse mesh, that becomes 0.29 eV.", "The lowest singlet (3 states alike) is weak, with an oscillator strength of about 0.02 per nm³, under the 0.1 that counts as bright. It sets the optical gap all the same, since it can still absorb a little, by itself or with a phonon. No bright line lies below the direct gap.", "Optical gap: 2.12 eV, with a numerical error of about 0.29 eV. That error's share from the basis isn't measured for this crystal, but is taken as 40% of G₀W₀'s correction for it, and at least 0.25 eV. The optical gap is an estimate of the indirect exciton's energy. Only the direct exciton is calculated, which lies at 2.27 eV, and the indirect one is taken to be bound as strongly. Light makes an indirect exciton only with a phonon, so absorption begins weakly.", "The compact d levels of Ag converge very slowly with the basis in GW, so where they form a band edge, the gap rests on the DFT code's correction for that basis, and may be off by a few tenths of an eV."], "on_the_method": {"caveats": ["The optical gap is an estimate of the indirect exciton's energy.", "The compact d levels of Ag converge very slowly with the basis in GW, so where they form a band edge, the gap rests on the DFT code's correction for that basis, and may be off by a few tenths of an eV."], "uncertainty_of_the_calculation": {"optical gap": "0.29 eV"}}}, "run_times": {"this_calculation": ["G₀W₀@r²SCAN quasiparticle energies with their ground state (16 atoms, 32 k-points, 581 bands, 100 eV screening cutoff): 66 s on 4 vCPUs (Intel Xeon).", "G₀W₀@r²SCAN quasiparticle energies with their ground state (16 atoms, 4×4×4 k-mesh, 581 bands, 100 eV screening cutoff): 76 s on 16 vCPUs (Intel Xeon).", "G₀W₀@r²SCAN quasiparticle energies without the basis correction, with their ground state (16 atoms, 4×4×4 k-mesh, 581 bands, 100 eV screening cutoff): 78 s on 4 vCPUs (Intel Xeon).", "G₀W₀@r²SCAN quasiparticle energies with the basis correction, with their ground state (16 atoms, 4×4×4 k-mesh, 388 bands, 100 eV screening cutoff): 92 s on 4 vCPUs (Intel Xeon).", "r²SCAN single point with band energies, 2 runs (16 atoms): 10 s (5×5×5 k-mesh, bands at 6 k-points) and 19 s (256 k-points, bands at 8 k-points) on 4 vCPUs (Intel Xeon).", "r²SCAN single point with band energies (16 atoms, 256 k-points, bands at 53 k-points): 13 s on 16 vCPUs (Intel Xeon).", "r²SCAN DFPT permittivity and Born charges with their ground state (16 atoms, 500 k-points, 600-point k-mesh for the field's response in a reduced basis): 7.5 min on 16 vCPUs (Intel Xeon).", "BSE@r²SCAN singlet and triplet excitons with their ground state and RPA screening, 5 runs (16 atoms): from 10 s (3×3×3 k-mesh, 15 valence and 1 conduction band, 175 empty bands in the screening, 50 eV screening cutoff) to 6.3 min (250 k-points, 15 valence and 1 conduction band, 175 empty bands in the screening, 50 eV screening cutoff) on 16 vCPUs, summing to 9.9 min.", "BSE@G₀W₀@r²SCAN singlet exciton with its quasiparticle energies and ground state (16 atoms, 128 k-points, 15 valence and 1 conduction band, 495 empty bands in the screening, 100 eV screening cutoff): 13 min on 16 vCPUs (AMD EPYC).", "Together these used 8.9 vCPU-hours."]}}